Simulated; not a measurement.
{"formula": "Mn3GeC", "space_group": "Pm-3m", "property": "altermagnetism and spin splitting", "method": {"name": "r²SCAN", "program": "dft", "known_error": "Its classing of a given order agreed with a second analysis for all 137 antiferromagnets in our tests, so it is as sure as the calculated order and structure."}, "notes": ["In the calculated order, spins are opposed in half of the Mn–Mn pairs at 2.83 Å and in all at 4.00 Å. The real crystal's pattern can be another.", "The remaining notes are on the crystal's structure and ground state.", "A real form can lie above another if it is made at high pressure or temperature. DFT can also misrank two forms, as r²SCAN puts rutile above anatase, and hcp Co above bcc.", "r²SCAN can give a metal moments that are too large, or that the real one lacks, and can choose the wrong order."], "caution": "The crystal's structure or ground state is in some doubt; see the notes after the results.", "structure": {"cell": {"a": 3.998}, "sites": [["Mn", "3c", 0, 0.5, 0.5], ["Ge", "1a", 0, 0, 0], ["C", "1b", 0.5, 0.5, 0.5]], "relaxed_in": "r²SCAN", "starting_structure": "a calculated one from the Materials Project"}, "values": {"is_altermagnet": false, "largest_spin_moment_within_a_sphere_μB": 3.0}, "ground_state": {"method": "r²SCAN", "program": "dft", "energy_above_hull_meV_per_atom": 53, "magnetic_order": "antiferromagnetic"}, "notes_on_the_results": {"notes": ["It isn't an altermagnet, since a translation takes one spin's atoms to the other's, which makes the two spins' bands the same at every k-point. None of the orders that were searched is one.", "The remaining notes are on the crystal's structure and ground state.", "The crystal lies 53 meV per atom above another structure of this formula, one built by analogy with a form of V₃GeC, in space group Cmcm.", "In its magnetic order, a distortion strains the crystal by up to 2.9%, which is averaged out in the structure that is given."]}}